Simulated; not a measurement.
{"formula": "BiHfTaO6", "space_group": "P-31c", "property": "spin–orbit splittings at the band edges", "method": {"name": "r²SCAN with spin–orbit coupling", "program": "dft", "known_error": "In our tests on 11 semiconductors with no atom heavier than tellurium, r²SCAN's split-off energies were typically 5% under the measured ones (in Carrier and Wei, arXiv:cond-mat/0403409), while its gaps are usually too narrow, and its spin splittings have had only one test against measurement (Sakano et al., arXiv:1205.3005)."}, "notes": ["The bands, and so the gap, were made self-consistent with spin–orbit coupling, with no atom moved.", "The crystal has an inversion, which with time reversal keeps every level twofold, so no band's spins are split.", "Coordinates of k are in the reciprocal axes of the conventional cell.", "The remaining notes are on the crystal's structure and ground state.", "With spin–orbit coupling a gap in r²SCAN is usually too narrow, so it needn't be nearer the real one than the gap without."], "structure": {"cell": {"a": 5.396, "c": 9.802}, "sites": [["Bi", "2b", 0, 0, 0], ["Hf", "2c", "1/3", "2/3", 0.25], ["Ta", "2d", "2/3", "1/3", 0.25], ["O", "12i", 0.0123, 0.3704, 0.6392]], "relaxed_in": "r²SCAN", "starting_structure": "a calculated one from the Alexandria database"}, "values": {"r²SCAN_gap_without_the_coupling_eV": 2.82, "r²SCAN_gap_with_the_coupling_eV": 2.26, "valence_top_at": "Γ", "conduction_bottom_at": "near k = (0.34, 0.33, 0.49)", "valence_spin_splitting_meV": 0, "valence_spin_splitting_coefficient_α_eV_Å": 0, "conduction_spin_splitting_meV": 0, "conduction_spin_splitting_coefficient_α_eV_Å": 0}, "ground_state": {"method": "r²SCAN", "program": "dft", "energy_above_hull_meV_per_atom": 70, "magnetic_order": "none"}, "notes_on_the_results": {"notes": ["Without the coupling, neither edge is a threefold level that lies clear of the other bands, so no split-off energy is given.", "The remaining notes are on the crystal's structure and ground state.", "Without spin–orbit coupling, a wide gap in r²SCAN of an oxide of Bi is typically within about 10% of the measured edge of absorption."]}, "run_times": {"this_property": ["r²SCAN+SOC single point with band energies (18 atoms, 48 k-points, with a search for the band edges over many further k-points): 18 s on 16 vCPUs (AMD EPYC)."]}}